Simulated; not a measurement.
{"formula": "Rb2USb3O12", "space_group": "R-3m", "property": "electric field gradients and quadrupole couplings", "method": {"name": "r²SCAN", "program": "dft", "known_error": "In our tests on 74 crystals, none a known magnet or with a U, 83 quadrupole couplings lay typically 10% from the measured ones, but small ones can be far off, and in four salts with nearly degenerate d orbitals Fe's Mössbauer splittings were mostly 1.6 to 3 times too large."}, "notes": ["The gradients are for atoms at rest. Vzz is the tensor's principal value of largest size. A coupling is the size of eQVzz/h, for the isotope's tabulated quadrupole moment Q (Stone, IAEA, INDC(NDS)-0833, 2021). A site's number counts its element's sites in the structure's order.", "Spin–orbit coupling is left out, which can move the gradients at and beside U and Sb. In our tests it moved some heavy elements' by next to nothing, and Bi's in Bi₂Se₃ by over half.", "The gradients are those of the magnetic state, whose order, uneven filling of the orbitals or slight distortion can give a site a gradient or an asymmetry that the structure's symmetry forbids. Where it makes a site's atoms differ, the largest is given. An NQR line leaves out the hyperfine field of that order, which would split it.", "The remaining notes are on the crystal's structure and ground state.", "Without a U, r²SCAN can turn an insulating oxide or halide with moments into a metal.", "r²SCAN can give a metal moments that are too large, or that the real one lacks, and can choose the wrong order."], "caution": "Some of these results are doubtful; see the notes after them.", "values": {"sites": {"Rb": {"Vzz_1e21_V_per_m2": -0.01}, "U": {"Vzz_1e21_V_per_m2": null}, "Sb": {"Vzz_1e21_V_per_m2": 4.37, "asymmetry": 0.41, "Vzz_axis": "towards a neighbouring O", "isotope": "121Sb", "quadrupole_coupling_size_MHz": 57.4, "highest_NQR_line_MHz": 16.7}, "O1": {"Vzz_1e21_V_per_m2": 6.47, "asymmetry": 0.61, "isotope": "17O", "quadrupole_coupling_size_MHz": 4.0, "highest_NQR_line_MHz": 1.13}, "O2": {"Vzz_1e21_V_per_m2": 10.6, "asymmetry": 0.41, "isotope": "17O", "quadrupole_coupling_size_MHz": 6.57, "highest_NQR_line_MHz": 1.91}}}, "structure": {"cell": {"a": 7.288, "c": 18.981}, "sites": [["Rb", "6c", 0, 0, 0.3904], ["U", "3a", 0, 0, 0], ["Sb", "9d", 0.5, 0, 0.5], ["O", "18h", 0.1312, 0.8688, 0.9357], ["O", "18h", 0.1322, 0.8678, 0.1869]], "relaxed_in": "r²SCAN", "starting_structure": "a calculated one from the Alexandria database"}, "ground_state": {"method": "r²SCAN", "program": "dft", "energy_above_hull_meV_per_atom": 50, "magnetic_order": "ferromagnetic", "kind_of_order_is_decided_in_this_method": false}, "notes_on_the_results": {"notes": ["In 10²¹ V/m², Vzz comes out as +25.3 (asymmetry 0.00) at U. That isn't given as a value, since the f shell may be partly filled, and this calculation can't be relied on for which of its orbitals are filled.", "By Löwdin's projections, Sb's p orbital along the axis of Vzz holds 0.59 electrons, and the two across it 0.58 each on average. These counts move charge from anions to cations, so they compare only between sites with like neighbours, and to about 0.03 electron. In our tests an imbalance of under 0.2 electron followed the gradient poorly.", "At Rb, O1 and O2, a coarser mesh of k-points may change the gradient by up to a quarter, or by 0.04 × 10²¹ V/m² where it is small.", "At Rb the asymmetry comes out as 0.00, and 87Rb's coupling and highest NQR line as 0.042 and 0.021 MHz. Only Vzz is given as a value, and it shows only that the gradient is near zero, since in a metal so small a one may be mostly the k-mesh's noise.", "The remaining notes are on the crystal's structure and ground state.", "The magnetic order is undecided, since the lowest states are too close to rank with confidence.", "The ground state's Fermi level lies about 0.2 eV below a gap of about 2.0 eV, with 1 hole between them for every 18 atoms.", "Spin–orbit coupling takes the ground state's density of states at the Fermi level from 0.36 to 0.44 per eV per atom."]}, "run_times": {"this_property": ["r²SCAN single point with electric field gradients, 2 runs (18 atoms, spin-polarised): 46 s (7×7×7 k-mesh) and 67 s (9×9×9 k-mesh) on 16 vCPUs (Intel Xeon).", "r²SCAN single point (18 atoms, 7×7×7 k-mesh, spin-polarised): 49 s on 16 vCPUs (Intel Xeon).", "Together these used 43 vCPU-minutes."]}}